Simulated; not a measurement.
{"formula": "La2SiO5", "space_group": "C2/c", "property": "core-level shift in X-ray photoemission", "of": {"line": "La 3d", "reference": "fcc lanthanum, in space group 225"}, "method": {"name": "r²SCAN without spin–orbit coupling, with a core electron taken out of one atom in a supercell of 96 atoms, and the valence electrons relaxed (ΔSCF). Our own script subtracts the reference crystal's result", "program": "VASP 6.6.1, with our DFT code and pydefect 0.10.1 for a charged supercell's images", "known_error": "We have set no line of La against a measurement, and it may miss by more than other elements' did. In our tests on 16 lines of oxides with a gap, 11 shifts were 0.4 to 1.5 eV above the measured ones, by 1.1 on average, and the others, which were Ti's and those of the narrow-gap Bi₂O₂Se, were up to 0.8 below them."}, "notes": ["The hole leaves the supercell charged. The screening part includes a correction of +0.52 eV for its periodic images, with the electrons' permittivity of 3.4 to 3.6 that our DFT code gives in r²SCAN.", "Counted from the valence band's top, as the known error's measurements of such crystals are too, a shift tells as much of that top as of the atom's charge. Counted from the Fermi level, as most spectra are, the line would lie higher by up to that top's real distance from the conduction band. The top is r²SCAN's, whose error differs between kinds of state, so a small shift between two crystals with unlike tops may be the functional's.", "A real line of La is often split, since a hole can change the filling of the f shell or couple to it, and this gives only one energy for it. The shell needn't screen the hole here as it does in the reference, which can itself shift the line by 1 eV or more. In our tests, a second code's shift was 0.7 eV lower than VASP's for La in LaN, and 1.2 for Ce in CeO₂.", "The sites of La are numbered as the structure lists them, and a value without a site is the mean over its atoms.", "A positive shift is a higher binding energy than the reference's. The initial-state part is from the level's depth in the ground state, and the screening part is positive where the hole is screened less well than in the reference. Satellites, vibrations and surfaces are left out.", "The level's depth is from the crystal's own cell, and the screening part from two runs of the supercell with the same settings, with the hole and without. There the hole's atom is a species of its own, and the others may have softer PAW files.", "The reference was calculated at its structure as relaxed in r²SCAN.", "The remaining notes are on the crystal's structure and ground state.", "The gap in r²SCAN is typically 20 to 30% too narrow, by our tests."], "caution": "The crystal's structure or ground state is in some doubt; see the notes after the results.", "structure": {"cell": {"a": 14.846, "b": 7.052, "c": 11.072, "beta": 121.6}, "sites": [["La", "8f", 0.0369, 0.2495, 0.4628], ["La", "8f", 0.1461, 0.1235, 0.8313], ["Si", "8f", 0.1787, 0.4153, 0.3126], ["O", "8f", 0.0167, 0.0891, 0.8947], ["O", "8f", 0.0964, 0.5143, 0.1589], ["O", "8f", 0.118, 0.2203, 0.3124], ["O", "8f", 0.1913, 0.4448, 0.9386], ["O", "8f", 0.2067, 0.13, 0.6649]], "relaxed_in": "r²SCAN", "starting_structure": "a calculated one from the Alexandria database"}, "values": {"binding_energy_shift_eV": 0.56, "initial_state_part_eV": -3.66, "screening_part_eV": 4.21, "binding_energy_shift_by_site_eV": {"La1": 0.65, "La2": 0.46}, "initial_state_part_by_site_eV": {"La1": -3.51, "La2": -3.81}, "screening_part_by_site_eV": {"La1": 4.16, "La2": 4.27}, "counted_from": "the valence band's top", "reference_counted_from": "the Fermi level"}, "ground_state": {"method": "r²SCAN", "program": "our DFT code", "energy_above_hull_meV_per_atom": 23, "magnetic_order": "none"}, "notes_on_the_results": {"notes": ["Only the shift is given, since we have no measured line of the reference to set a scale.", "The remaining notes are on the crystal's structure and ground state.", "The crystal lies 23 meV per atom above another structure of this formula, one from the Materials Project in space group P2_1/c."]}, "run_times": {"this_property": ["Our DFT code, r²SCAN DFPT permittivity and Born charges with their ground state (32 atoms, 24 k-points, further k-points of its own for the field's response): 25 s on 16 vCPUs (AMD EPYC).", "pydefect, image-charge correction: 2 s on 4 vCPUs (Intel Xeon).", "Its runs, timed or not, include those on its reference."]}}